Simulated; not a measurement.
{"film": "amorphous In–Ga–Zn oxide (In:Ga:Zn = 1:3:6)", "defect": "a doubly ionised oxygen vacancy", "series": "Oxygen vacancies in whole cells of amorphous In–Ga–Zn oxides, from film to film", "method": "Plane-wave PAW DFT in our DFT code, at the one k-point (¼, ¼, ¼) and at the film's own fixed lattice. r²SCAN found the structures, with the middle of a smooth cutoff at 330 eV in the searches and then at 540 eV. HSE06, DD-PBE0 and HISS are single points at those structures, at 510 eV. DD-PBE0 has 1/ε∞ = 0.288 of exact exchange, by the film's calculated ε∞, and HISS is a double range-separated hybrid. An even number of electrons was relaxed without spin, and then tested for a lower magnetic state in r²SCAN, but not in the hybrids. \"HSE06, relaxed\" has each structure converged again in HSE06. The search alone was at the k-point (½, ½, ½). A site is named by the metals about its O in the perfect film. A vacancy's site is the O's place that is left over when all O are matched to those by the least movement. The vacancy was relaxed at every O, and again with each near O halfway into it. Further starts came from a learned potential, which relaxed nine hard shakes at every O, and annealed the 16 lowest sites for 16 ps at up to 900 K. The neutral vacancy was relaxed at every O and about the lowest ionised forms, with metals drawn together, but had no anneal of its own, which may raise the level. A neutral form counts only if it keeps its electrons, though one that gives them to the conduction band may lie lower. A minimum or a hop wasn't kept if its atoms that move over 0.5 Å (16 or more, for a neutral form) form a chain across the cell, and so join their own images. A glass can relax for good when it's disturbed. So at low or limiting minima the defect was undone and the film relaxed, and any gain of over 0.05 eV was added back there, and at each minimum that is nearer to that film than to the first. That test can miss a gain, so a low site may still owe some of its depth to one. It can also find a gain that a form hadn't taken, which puts that form too high. A vacancy's O was put back in its own place and in other holes, 24 of them for the lowest sites. A minimum's chain across the cell was counted from the first film. But once the search had ended, up to two refused minima of charge +2 were tested further, if they lay over 0.05 eV under the lowest and had no chain as counted from a film that had relaxed for good. Each was kept if it stayed that low after more tests for a gain, and also after allowing for its change against plain vacancies in a cell four times as large. A gain that those tests found was also added back at any kept minimum that is nearer to its film than to every earlier one. The table's energies are r²SCAN single points at 540 eV on the search's structures. An O's lowest minimum may also be one that the search for hops came upon, and the low sites were searched hardest. The cell's lowest were relaxed again at 540 eV. A linear fit of ours, of the hybrids' energies to interatomic distances, then picked any further minima of charge +2 that a hybrid might put under the lowest, and up to three of those were converged too. One was passed over if it lay in another relaxed film, or if its own or a neighbour's undoing showed a gain in r²SCAN, or by that fit one of over half its depth in a hybrid. No value is the fit's. A formation energy has the Fermi level at the same method's conduction edge, with the atoms at rest, counts O from ½O₂ and H from ½H₂, and has Kumagai and Oba's correction for a charge's images, as the mean over the cell's converged structures at that charge. The level is the Fermi level at which the lowest forms that were found at the two charges tie, wherever they lie in the cell. It's counted from that edge, so one in the gap is negative. Lengths, charges and harmonic wavenumbers are r²SCAN's. In, Ga and Zn count as bonded to O within 2.65, 2.35 and 2.5 Å, and to H within 2.45, 2.2 and 2.25. A bond to O is broken or made if it passes that by 0.15 Å on both sides.", "film's_making": "The film is modelled by 8 cubic, periodic and stoichiometric cells of 154 atoms, with no surface and no hydrogen of their own. A learned potential cooled each from a melt, at 10 K/ps from 1,900 to 700 K, at no pressure. r²SCAN relaxed the cells to zero pressure, though a cube keeps a shear stress of about 1 GPa, and aged them: it put a vacancy (neutral, and +2) or a proton at each O, or a hydride beside each metal atom, relaxed, undid that and relaxed again, and kept any form that was over 0.04 eV lower with no O–O or metal–metal bond. A wider search can still find lower ones. A sputtered or ALD film isn't made so, and its structure may differ.", "known_errors": "In six cells of different compositions, r²SCAN's search for the ionised vacancy went on with more starts at every O, about 65% more hops and a longer anneal at 1,000 K, which lowered the lowest site in two, by 0.05 and 0.15 eV (2 and 10% of the long-range barrier). None of those cells was of lowered density. A minimum that is nearer to several relaxed films than to the first takes the greatest of their gains, which may be too much. At the search's own sites every method takes r²SCAN's gain, which the lowest has in about a third of the cells. Some of a site's depth in a hybrid may be a gain of the film's that r²SCAN lacks. The remaining tests were of defects at single sites in such films. Forms in five compositions were relaxed again in cells eight times as large, in r²SCAN at the lower cutoff and with no new search. Some bare vacancies then gave their electrons to the band, and fell by 0.4 to 1.5 eV (30% of r²SCAN's gap or more), so the small cell can hold forms that a film wouldn't. They were all three neutral ones whose filled level lay within 0.3 eV of the conduction edge, three of 13 from there to 0.7, and seven of nine at +1 within 0.6, but none of 13 deeper forms. With electrons kept at the defect, 39 levels moved by 0.05 eV (root mean square; 4% of that gap), and 81 formation energies by 0.06, but 20 others, in which more than five atoms move over 0.5 Å, by 0.18 (15%). At the same structures, 16 r²SCAN levels differed in VASP by 0.04 eV, and 40 formation energies by 0.07 (root mean squares; 3 and 5% of the gap). From each method's conduction edge, 29 levels lay on average 0.57 eV higher in r²SCAN than in the RPA with G₀W₀'s edge, and 0.40 higher in HSE06 (19 and 14% of G₀W₀'s gap). DD-PBE0's and HISS's differed from the RPA's by 2 and 5% of it (root mean squares), though their gaps are 17% wider.", "lab_check": "We found no measured thermodynamic level or formation energy of this defect in an amorphous film, so those and their trends with composition are unchecked. In crystalline ZnO, each method makes the vacancy deep, with no stable +1 charge, as is observed. Its filled level's depth there was 32% (1.0 eV) less than its absorption peak's energy in HSE06, which misses our bar of 0.8 eV, and 9 to 11% less in DD-PBE0 and HISS. With no bar set, 53 neutral vacancies' filled levels in amorphous InGaZnO₄ were compared with the mean optical depths of states in two sorts of transistor, which were put down to vacancies only by comparison with DFT. On average HSE06's were 17 and 31% too shallow, DD-PBE0's 36 and 13% too deep, and HISS's within 15%. HSE06's gap of amorphous InGaZnO₄ is 21% under measured ones, and DD-PBE0's and HISS's are 8 to 9% over.", "cell": {"name": "cell 3", "atoms": "In7 Ga21 Zn42 O84", "side_Å": 12.53, "film's_density_g/cm³": 5.44, "defects_per_cm³": "5e+20"}, "table_in_r²SCAN": {"columns": "the O that was taken out and its metals; after a plain relaxation, the O whose place is vacant, the furthest move of an atom in Å and the energy; and the energy of the lowest minimum that was found with the first O's place vacant. Energies are in eV, over the table's lowest.", "rows": ["70 In2Zn 70 0.7 1.77 0.39", "71 InGaZn2 71 0.5 1.23 1.17", "72 Ga2Zn 72 1.6 1.38 1.31", "73 GaZn3 73 0.8 2.25 1.98", "74 Ga2Zn 74 1.2 1.86 1.86", "75 InGaZn 75 1.1 0.78 0.75", "76 Ga2Zn 76 0.8 1.90 0.99", "77 GaZn2 77 1.7 1.12 1.12", "78 Zn4 78 0.7 1.21 0.86", "79 Ga2Zn 79 0.6 1.51 0.35", "80 GaZn2 80 1.5 0.82 0.19", "81 In2Zn2 81 0.5 1.48 1.48", "82 GaZn3 82 1.0 2.18 2.18", "83 GaZn3 83 0.8 1.77 1.77", "84 Ga2Zn 84 1.3 0.56 0.56", "85 GaZn3 84 1.4 1.13 1.13", "86 Zn4 86 0.9 1.16 1.15", "87 InZn3 87 1.0 1.37 1.08", "88 Ga2Zn 88 0.8 2.59 2.58", "89 GaZn2 89 0.8 1.50 1.13", "90 InZn3 149 2.6 0.75 2.19", "91 InGaZn2 91 1.6 1.20 1.20", "92 InGaZn2 94 1.8 0.08 none", "93 Ga2Zn2 93 1.3 0.90 0.82", "94 InZn2 94 1.0 0.08 0.03", "95 InGa2Zn 95 1.7 0.50 0.50", "96 InGaZn 96 0.6 2.45 2.45", "97 Ga2Zn 97 1.8 1.31 1.09", "98 Ga2Zn 98 1.2 2.27 2.27", "99 Zn3 99 1.1 1.37 0.98", "100 GaZn3 100 0.8 1.51 1.51", "101 InGaZn 101 1.3 1.10 1.10", "102 InZn3 102 1.6 1.15 1.12", "103 InGaZn2 103 1.5 1.59 1.59", "104 GaZn3 104 0.8 1.04 0.79", "105 GaZn3 105 1.6 0.73 0.73", "106 Ga2Zn 106 1.1 0.39 0.36", "107 InZn3 107 0.6 0.94 0.25", "108 Zn4 108 1.0 0.69 0.08", "109 GaZn2 109 1.3 1.28 0.00", "110 In2Ga 110 1.0 2.65 2.52", "111 GaZn3 111 1.1 1.01 0.86", "112 GaZn3 112 1.0 1.10 0.78", "113 GaZn2 113 1.1 1.64 1.55", "114 Ga2Zn2 114 0.5 2.75 2.75", "115 InGaZn 115 1.1 2.56 2.16", "116 InGaZn2 116 0.8 0.67 0.34", "117 InZn2 134 1.7 1.17 none", "118 InGaZn2 118 1.0 0.99 0.99", "119 GaZn2 119 1.4 2.00 1.29", "120 GaZn3 120 0.8 0.98 0.98", "121 Zn3 121 0.8 1.89 1.59", "122 Ga3 122 1.1 1.14 1.05", "123 GaZn2 123 0.9 2.21 2.21", "124 GaZn3 124 0.8 1.89 1.65", "125 Ga3 125 1.7 1.11 0.84", "126 Ga2Zn 126 0.8 3.33 2.64", "127 InZn2 127 0.7 1.60 1.60", "128 InGaZn 128 0.6 1.98 1.88", "129 GaZn3 129 1.5 2.13 2.13", "130 Ga2Zn 130 1.3 2.32 2.32", "131 GaZn2 131 1.2 1.02 0.94", "132 Ga2Zn 132 1.3 1.20 0.82", "133 InGa2Zn 133 0.6 2.05 2.05", "134 In2GaZn 134 1.2 1.09 0.97", "135 InZn3 135 0.7 0.87 0.80", "136 Ga2Zn 136 1.0 2.38 2.38", "137 In2Zn2 137 0.7 1.43 0.47", "138 InZn3 138 0.6 0.91 0.91", "139 GaZn3 139 1.2 0.55 0.41", "140 GaZn2 140 1.2 2.33 1.89", "141 GaZn2 141 1.0 2.18 1.15", "142 InZn3 142 0.6 0.32 0.13", "143 InGaZn2 143 1.3 1.92 1.80", "144 GaZn2 144 0.9 1.23 1.23", "145 Ga2Zn2 135 1.8 1.60 none", "146 GaZn3 146 1.3 0.80 0.80", "147 GaZn2 147 0.7 2.22 2.22", "148 Ga3 148 0.7 3.00 3.00", "149 InZn3 149 1.1 0.75 0.42", "150 InZn3 150 1.5 0.67 0.67", "151 InGaZn2 151 0.9 1.89 1.89", "152 GaZn2 152 1.8 0.26 0.26", "153 Zn3 153 0.9 1.61 1.02"], "after_a_plain_relaxation": {"mean_eV": 1.43, "standard_deviation_eV": 0.69, "mean_by_metals_eV": {"InZn3": "0.86 at 9 sites", "InZn2": "0.95 at 3 sites", "Zn4": "1.02 at 3 sites", "InGaZn2": "1.20 at 8 sites", "GaZn3": "1.36 at 14 sites", "GaZn2": "1.52 at 13 sites", "Zn3": "1.62 at 3 sites", "Ga3": "1.75 at 3 sites", "Ga2Zn2": "1.75 at 3 sites", "Ga2Zn": "1.77 at 13 sites", "InGaZn": "1.77 at 5 sites"}}}, "cell's_gap_eV": {"r²SCAN": 1.51, "HSE06": 2.72, "DD-PBE0": 3.8, "HISS": 3.64, "HSE06, relaxed": 2.77}, "lowest_at_charge_+2": [{"site": "O 109 (GaZn2)", "its_metals_in_the_perfect_film_(and_how_many_O_each_has)": "Ga at 1.83 Å (4 O), Zn at 1.93 Å (4 O), Zn at 1.94 Å (4 O)", "film's_change": {"furthest_move": "O by 1.45 Å", "move_over_0.5_Å": "5 O, 7 Zn and 2 Ga", "bonds_broken": "1 Ga–O and 7 Zn–O", "bonds_made": "4 Ga–O and 7 Zn–O"}, "atoms_within_3.5_Å_xyz": "Zn -0.92 1.64 1.52; O -0.85 0.94 -2.35; O 0.55 -0.18 2.61; Ga 1.99 0.83 1.96; O 0.93 2.31 1.58; O -2.46 0.36 1.62; Zn 0.30 -2.59 -1.46; O 2.02 -2.14 -0.88; O 2.98 0.63 0.45; Ga 0.87 1.51 -2.59; Zn 2.89 -0.37 -1.20; O -1.36 3.03 0.14; O 1.27 2.80 -1.36", "formation_energy_eV": {"r²SCAN": 2.75, "HSE06": 3.12, "DD-PBE0": 4.09, "HISS": 4.21, "HSE06, relaxed": 3.16}}, {"site": "O 109 (GaZn2)", "its_metals_in_the_perfect_film_(and_how_many_O_each_has)": "Ga at 1.83 Å (4 O), Zn at 1.93 Å (4 O), Zn at 1.94 Å (4 O)", "film's_change": {"furthest_move": "O by 1.46 Å", "move_over_0.5_Å": "7 O, 6 Zn and 2 Ga", "bonds_broken": "1 Ga–O and 6 Zn–O", "bonds_made": "4 Ga–O and 7 Zn–O"}, "atoms_within_3.5_Å_xyz": "Zn -0.94 1.62 1.50; O 0.56 -0.18 2.60; O -0.85 0.95 -2.36; Ga 1.99 0.84 1.94; O 0.91 2.32 1.57; O -2.48 0.30 1.59; Zn 0.31 -2.59 -1.49; O 2.02 -2.14 -0.89; O 2.97 0.71 0.41; Ga 0.87 1.51 -2.59; Zn 2.88 -0.36 -1.19; O -1.38 3.02 0.13; O 1.26 2.81 -1.37", "formation_energy_eV": {"r²SCAN": 2.76, "HSE06": 3.15, "DD-PBE0": 4.13, "HISS": 4.29, "HSE06, relaxed": 3.19}}, {"site": "O 108 (Zn4)", "its_metals_in_the_perfect_film_(and_how_many_O_each_has)": "Zn at 1.98 Å (4 O), Zn at 1.98 Å (4 O), Zn at 2.03 Å (4 O), Zn at 2.35 Å (5 O)", "film's_change": {"furthest_move": "Ga by 1.41 Å", "move_over_0.5_Å": "1 Ga, 5 Zn and 5 O", "bonds_broken": "1 Ga–O and 2 Zn–O", "bonds_made": "1 Ga–O and 5 Zn–O"}, "atoms_within_3.5_Å_xyz": "O -1.35 1.75 0.03; Zn -0.46 1.66 1.89; Zn 1.34 0.93 -2.17; Zn -1.91 -1.11 -1.66; O 2.31 -0.64 -1.43; O 1.56 1.54 1.77; Zn 0.81 -2.12 1.69; O -2.78 -0.74 -0.02; In 2.83 0.35 0.44; O -1.03 -2.47 1.60; Ga -2.93 0.98 0.58; O 2.32 2.04 -0.73; O 2.55 -1.46 1.52; O -0.02 2.30 -2.49; Ga -0.96 3.07 -1.15; O 1.19 -3.22 -0.12; Zn 1.63 -2.43 -1.84", "formation_energy_eV": {"r²SCAN": 2.83, "HSE06": 3.14, "DD-PBE0": 4.08, "HISS": 4.08, "HSE06, relaxed": 3.18}}, {"site": "O 94 (InZn2)", "its_metals_in_the_perfect_film_(and_how_many_O_each_has)": "Zn at 1.97 Å (4 O), Zn at 2.08 Å (4 O), In at 2.11 Å (5 O)", "film's_change": {"furthest_move": "O by 1.07 Å", "move_over_0.5_Å": "4 O, 1 Ga and 5 Zn", "bonds_broken": "2 Ga–O and 3 Zn–O", "bonds_made": "1 Ga–O and 4 Zn–O"}, "atoms_within_3.5_Å_xyz": "O 0.59 0.56 -1.48; In -0.25 2.21 -0.64; Zn -1.55 -1.00 1.93; Zn 2.52 0.11 -1.10; O -1.84 -2.20 0.51; Zn -0.92 -2.57 -1.14; Ga -0.36 -0.05 -2.94; O -1.64 -1.18 -2.36; O -0.63 -0.05 3.18; O 0.42 3.08 1.10; O 3.01 -1.40 0.05; O -2.27 2.45 -0.36", "formation_energy_eV": {"r²SCAN": 2.86, "HSE06": 3.01, "DD-PBE0": 3.92, "HISS": 3.83, "HSE06, relaxed": 3.04}}], "lowest_at_charge_0,_from_204_starts": [{"site": "O 101 (InGaZn)", "trapped_electrons": {"of_the_highest_filled_level": "Ga with 3 O has 18% (and gains 0.63 e), In with 5 O has 15% (and gains 0.54 e)", "closest_of_those_metals": "Ga–In at 2.63 Å, against 3.30 in the perfect film"}, "film's_change": {"furthest_move": "Ga by 0.36 Å"}, "atoms_within_3.5_Å_xyz": "Ga -1.06 0.76 0.82; In -0.86 -0.62 -1.40; Zn 1.13 -1.82 0.69; O 0.17 1.76 1.89; O 1.19 -2.00 -1.32; O 2.02 -0.42 1.74; O -2.05 -0.40 1.86; O 0.26 0.99 -2.68; O -1.25 -2.71 -0.61; Zn 1.51 2.65 0.64; O 2.72 1.65 -0.49; O -2.30 2.20 0.65; Zn 2.19 1.05 -2.29; O 0.03 -2.38 2.43; O 0.14 3.41 -0.69", "formation_energy_eV": {"r²SCAN": 2.93, "HSE06": 2.74, "DD-PBE0": 2.82, "HISS": 3.18, "HSE06, relaxed": 2.74}}, {"site": "O 121 (Zn3)", "trapped_electrons": {"of_the_highest_filled_level": "Zn with 2 O has 13% (and gains 0.45 e), Zn with 2 O has 12% (and gains 0.49 e), Zn with 3 O has 9% (and gains 0.29 e)", "closest_of_those_metals": "Zn–Zn at 2.43 Å, against 3.03 in the perfect film"}, "film's_change": {"furthest_move": "Zn by 0.35 Å"}, "atoms_within_3.5_Å_xyz": "Zn 0.68 -1.15 0.66; Zn 0.55 1.27 0.60; Zn -1.29 -0.41 -0.79; O -2.78 -1.06 0.27; O -0.24 -2.84 0.95; O -2.22 0.81 -1.97; O 2.23 2.13 0.14; O 2.48 -1.41 1.23; O -1.02 -2.02 -2.14; O -0.19 2.48 1.91; O 2.27 0.07 -2.39", "formation_energy_eV": {"r²SCAN": 3.02, "HSE06": 2.9, "DD-PBE0": 2.99, "HISS": 3.35, "HSE06, relaxed": 2.89}}], "level_(+2/0)_from_the_conduction_edge_eV": {"r²SCAN": 0.09, "HSE06": -0.13, "DD-PBE0": -0.55, "HISS": -0.33, "HSE06, relaxed": -0.15}, "methods_agree_on_its_sign": false, "notes": ["The defect was undone at 65 minima of charge +2, and the film gained under 0.05 eV at each."], "run_times": ["rough r²SCAN relaxations of a search, in our DFT code, 108 runs (153 atoms): 264 to 3,950 s each on 4 vCPUs (AMD EPYC, Intel Xeon).", "relaxations with a learned potential, and not DFT, 2 runs (153 atoms): 62 to 65 s each on one shared H100.", "anneals by molecular dynamics, and relaxations with a learned potential, and not DFT, 2 runs (153 atoms): 265 to 273 s each on one shared H100.", "r²SCAN single points at the search's sites, with the search for lower states, in our DFT code, 6 runs (153 atoms): 1,988 to 6,307 s each on 8 vCPUs (AMD EPYC, Intel Xeon).", "r²SCAN relaxation and single point, in our DFT code, 10 runs (153 atoms): 160 to 240 s each on 8 vCPUs (AMD EPYC, Intel Xeon).", "single points in HSE06, DD-PBE0, HISS, with the search for lower states, in our DFT code, 18 runs (153 atoms): 39 to 63 s each on one H100.", "HSE06 relaxation and single point, in our DFT code, 7 runs (153 atoms): 21 to 34 s each on one H100.", "r²SCAN relaxation and single point, in our DFT code (154 atoms): 11 s on one H200.", "single points in HSE06, DD-PBE0, HISS, with the search for lower states, in our DFT code (154 atoms): 47 s on one H200.", "HSE06 relaxation and single point, in our DFT code (154 atoms): 19 s on one H200.", "rough r²SCAN relaxations of a search, in our DFT code (154 atoms): 47 s on 8 vCPUs (AMD EPYC).", "single points in r²SCAN, HSE06, DD-PBE0, HISS, with the search for lower states, in our DFT code (154 atoms): 92 s on one H200.", "single points in HSE06, with the search for lower states, in our DFT code (154 atoms): 34 s on one H200.", "the whole cell's rough r²SCAN force constants, by finite differences, in our DFT code, 13 runs (153 atoms): 4,485 to 10,573 s each on 4 vCPUs (AMD EPYC, Intel Xeon).", "single points in HSE06, DD-PBE0, HISS, with the search for lower states, in our DFT code, 2 runs (153 atoms): 827 to 1,217 s each on 16 vCPUs (Intel Xeon).", "HSE06 relaxation and single point, in our DFT code, 3 runs (153 atoms): 462 to 832 s each on 16 vCPUs (Intel Xeon).", "r²SCAN saddle search and single point, in our DFT code, 10 runs (153 atoms): 172 to 263 s each on 8 vCPUs (AMD EPYC, Intel Xeon).", "HSE06 saddle search and single point, in our DFT code (153 atoms): 647 s on 16 vCPUs (Intel Xeon).", "HSE06 saddle search and single point, in our DFT code, 9 runs (153 atoms): 23 to 44 s each on one H100.", "the whole cell's rough r²SCAN force constants, by finite differences, in our DFT code, 5 runs (153 atoms): 113 to 202 s each on one H100.", "the molecule O₂ in each method, in our DFT code (2 atoms): 270 s on 8 vCPUs (AMD EPYC)."]}